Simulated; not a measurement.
{"formula": "BaNi", "space_group": "R-3m", "property": "electric field gradients and quadrupole couplings", "method": {"name": "r²SCAN+rVV10", "program": "our DFT code", "known_error": "In our tests on 74 crystals, none a known magnet or with a U, 83 quadrupole couplings lay typically 10% from the measured ones, but small ones can be far off, and in four salts with nearly degenerate d orbitals Fe's Mössbauer splittings were mostly 1.6 to 3 times too large."}, "notes": ["The gradients are for atoms at rest. Vzz is the tensor's principal value of largest size. A coupling is the size of eQVzz/h, for the isotope's tabulated quadrupole moment Q (Stone, IAEA, INDC(NDS)-0833, 2021).", "The gradient at Ni is less sure than the known error says. In our repeats of gradients over 0.3 × 10²¹ V/m² that passed our other checks, our DFT code's and VASP's sizes differed by over a quarter at 17 of 48 sites of Ni and 12 of 44 of Ir, against 4% of all others.", "The gradients are those of the magnetic state, whose order, uneven filling of the orbitals or slight distortion can give a site a gradient or an asymmetry that the structure's symmetry forbids. Where it makes a site's atoms differ, the largest is given. An NQR line leaves out the hyperfine field of that order, which would split it."], "caution": "Some of these results are doubtful; see the notes after them.", "values": {"sites": {"Ba": {"Vzz_1e21_V_per_m2": -9.58, "asymmetry": 0.0, "Vzz_axis": "along c", "isotope": "137Ba", "quadrupole_coupling_size_MHz": 54.7, "highest_NQR_line_MHz": 27.3}, "Ni": {"Vzz_1e21_V_per_m2": -0.23, "asymmetry": 0.0, "isotope": "61Ni", "quadrupole_coupling_size_MHz": 0.913, "highest_NQR_line_MHz": 0.457}}}, "structure": {"cell": {"a": 4.182, "c": 25.292}, "sites": [["Ba", "6c", 0, 0, 0.0816], ["Ni", "6c", 0, 0, 0.3332]], "relaxed_in": "r²SCAN+rVV10", "starting_structure": "a calculated one from the Alexandria database"}, "ground_state": {"method": "r²SCAN+rVV10", "program": "our DFT code", "energy_above_hull_meV_per_atom": 39, "magnetic_order": "antiferromagnetic", "kind_of_order_is_decided_in_this_method": false}, "notes_on_the_results": {"notes": ["At Ni, a coarser mesh of k-points may change the gradient by up to a quarter, or by 0.04 × 10²¹ V/m² where it is small.", "The remaining notes are on the crystal's structure and ground state.", "The magnetic order is undecided, since the lowest states are too close to rank with confidence. DFT often gives a metal weak moments that the real one lacks, so this one's may not be real."]}, "run_times": {"this_property": ["Our DFT code, r²SCAN+rVV10 single point with electric field gradients, 2 runs (8 atoms, spin-polarised): 25 s (675 k-points) and 43 s (1,600 k-points) on 16 vCPUs (Intel Xeon)."]}}